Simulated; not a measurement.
{"formula": "Ba2AuZnGe2", "space_group": "P-6m2", "property": "optical response and colour of a metal", "method": {"name": "r²SCAN", "program": "dft", "known_error": "In our tests on 21 metals, its reflectance near 633 nm missed the measured one by 4 percentage points in the median, but by 19 to 28 in copper, TiN and AuAl₂, and in an earlier test by 38 in VN."}, "notes": ["The spectrum is that of independent particles, without local fields or spin–orbit coupling. The free electrons' damping isn't calculated, but taken as 0.1 eV. The transitions between bands are smeared by 0.1 eV, and their lifetimes, which would smooth peaks and dips, are left out.", "A reflectance is a flat surface's at normal incidence, and the colour is that of its mirror reflection in daylight. They and ε are means over polarisations. The film is free-standing and has that mean ε, and the sunlight is AM1.5G. The sphere is far smaller than the wavelength, and a value for a range is a mean over photon energy. The dip is the lowest clear local minimum from 390 to 750 nm, and its place is only rough.", "The lowest plasmon is taken as the first energy at which ε₁ rises through zero with an ε₂ under 2, or under 5 if that zero is sharp. The strongest peak of energy loss can lie far higher. Over 8 eV ε₁ often grazes zero, so the plasmon can be many eV wide, and another zero could have counted. Its energy hasn't been tested against measurement."], "values": {"unscreened_plasma_energy_of_free_electrons_eV": 3.2, "least_unscreened_plasma_energy_over_polarisations_eV": 0.54, "polarisation_of_plasmon_and_onset": "across c", "lowest_plasmon_eV": 10.75, "interband_onset_eV": null, "reflectance_percent": {"450 nm": 27, "550 nm": 50, "633 nm": 51, "650 nm": 50}, "permittivity_at_633_nm": {"ε1": -0.73, "ε2": 15}, "dip_in_reflectance": {"wavelength_nm": 440, "reflectance_percent": 26}, "interband_ε2": {"0.5 eV": 17, "0.75 eV": 16, "1 eV": 12, "1.25 eV": 20, "1.5 eV": 17, "2 eV": 14, "3 eV": 6.5, "5 eV": 7.2}, "plasmonic_quality_−ε1/ε2_at_633_nm": 0.05, "colour_CIELAB": {"L*": 75, "a*": -6, "b*": 23, "C*": 23}, "sunlight_absorbed_by_an_opaque_piece_percent": 54, "daylight_through_a_10_nm_film_percent": 40, "width_of_hyperbolic_range_eV": 0.19, "absorption_of_a_small_sphere_in_water_um2_per_um3": {"400 to 700 nm": 21, "700 to 1350 nm": 5.7}, "mean_interband_ε2_from_800_to_2500_nm": 16}, "structure": {"cell": {"a": 4.444, "c": 9.844}, "sites": [["Ba", "2g", 0, 0, 0.2444], ["Au", "1c", "1/3", "2/3", 0], ["Zn", "1f", "2/3", "1/3", 0.5], ["Ge", "1d", "1/3", "2/3", 0.5], ["Ge", "1e", "2/3", "1/3", 0]], "relaxed_in": "r²SCAN", "starting_structure": "a calculated one from the Open Quantum Materials Database"}, "ground_state": {"method": "r²SCAN", "program": "dft", "energy_above_hull_meV_per_atom": 13, "magnetic_order": "none"}, "notes_on_the_results": {"notes": ["The free electrons' plasma energy is 3.20 eV (3.9 across c and 0.5 along c). The plasmon is given for light polarised across c, where the crystal conducts best. That polarisation's ε₁ first rises through zero at 0.98 eV, but with an ε₂ of 16 that is too damped to count as a plasmon. The lowest zero that is sharp, or has little loss, is the plasmon at 10.75 eV.", "Up to 8 eV, the mean ε₂ of the transitions between bands has local peaks of 16 at 0.5 eV, 23 at 1.4 eV and 9.6 at 3.4 eV. For light polarised across c, the ε₂ of the transitions between bands is already over 1 at 0.3 eV, the lowest energy that is looked at, so no onset is given. A clear window, in which it stays under 1 just above the plasmon, is looked for only where the plasmon lies under 5 eV.", "At 633 nm, by axis, ε is −4.9 + 17i across c and 7.6 + 10i along c. Depending on the polarisation, it reflects 58% across c and 37% along c, a contrast of 21 points.", "Between 0.5 and 5 eV, a small sphere of it in water absorbs with its most prominent peak at 2.56 eV, where its cross-section for each volume is 35 μm² per μm³ and ε is −2.0 + 5.7i for the polarisation that absorbs most. By 5 eV that cross-section has risen further, to 73. The sphere's plasmon needs ε₁ near −3.5 and a small ε₂.", "From 0.3 eV, the lowest energy that is looked at, to 0.49 eV the crystal is hyperbolic: ε₁ is negative for one polarisation and positive for another, and in both larger in size than ε₂. The loss matters least at 0.30 eV, where ε is −112 + 67i across c and 15 + 2.5i along c. Its upper end is set by the negative ε₁, and just beyond it ε is −33 + 34i across c."]}, "run_times": {"this_property": ["r²SCAN single point with independent-particle optics (6 atoms, 500 k-points, 97 bands, k·p interpolation between the k-points): 74 s on 4 vCPUs (AMD EPYC)."]}}